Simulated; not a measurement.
{"formula": "Ca4Se3S", "space_group": "P4/mmm", "property": "lattice thermal conductivity", "of": {"temperature_K": 300}, "method": {"name": "the phonons' Boltzmann equation with three-phonon, four-phonon and isotope scattering, and wave-like tunnelling between branches, on forces from r²SCAN+rVV10", "program": "The DFT code, phono3py 4.13 and FourPhonon 1.3, with our own scripts for the force constants", "known_error": "In our test of r²SCAN near 300 K on 44 crystals that are bonded in three dimensions, it lay typically 13% above single crystals' measured values and 50% above polycrystals', and one in ten was off by a factor of 2."}, "notes": ["Se and S are ordered here on sites with like surroundings, over which a real sample may mix them at random. The conductivity is the ordered model's. Scattering by disorder is left out, so the disordered alloy's may be several times lower, above all where it mixes unlike masses.", "The conductivity is a mean over directions, for the perfect lattice as it is at 0 K, whether or not that survives to this temperature.", "The force constants were fitted to the forces in 90 randomly displaced supercells, with Born charges found by perturbation theory with r²SCAN.", "The strongest bonds set the cubic forces' share, which says little of a loosely held atom.", "The carriers' medians are weighted by the heat that each mode carries, and that of the free path needn't be the product of the other two. These medians follow whichever modes still carry the heat, so more scattering can raise them.", "Branches are counted from the lowest at each wavevector.", "The phonons' mesh has 1,445 wavevectors, and a listed mode's share of the heat is that of all its equivalent wavevectors together. The modes nearest Γ also stand for the longer waves that the mesh misses, so their shares, and those of the lowest frequencies, depend on the mesh.", "Tunnelling between branches is in the conductivity, and is left out of the shares of the heat and of the medians.", "The grains' walls are taken to scatter every phonon. The values by axis within one grain include tunnelling.", "An element's sites are numbered in the order in which the structure lists them.", "Wavevectors q are in the reciprocal axes of the conventional cell.", "The remaining notes are on the crystal's structure and ground state.", "The gap in r²SCAN+rVV10 is typically 20 to 30% too narrow, by our tests."], "values": {"conductivity_W_per_m_K": 13, "conductivity_by_axis_W_per_m_K": {"a": 14, "b": 14, "c": 10}, "isotopically_pure_conductivity_W_per_m_K": 14, "conductivity_in_100_nm_grains_W_per_m_K": 7.5, "conductivity_by_axis_within_one_100_nm_grain_W_per_m_K": {"a": 8.6, "b": 8.6, "c": 5.3}, "frequency_below_which_heat_is_carried_in_100_nm_grains_cm-1": {"50%": 99, "90%": 156}, "percent_of_heat_by_the_lowest_three_branches_in_100_nm_grains": 45, "lattice_thermal_diffusivity_mm2_per_s": 8.3, "isochoric_heat_capacity_MJ_per_m3_K": 1.56, "heat_carriers": {"median_free_path_nm": 36, "median_speed_km_per_s": 2.7, "median_lifetime_ps": 14, "percent_of_heat_capacity_that_carries_half_the_heat": 3.0}, "frequency_below_which_heat_is_carried_cm-1": {"50%": 75, "90%": 136}, "percent_of_heat_by_frequency_cm-1": {"0 to 20": 15, "20 to 40": 14, "40 to 60": 12, "60 to 80": 12, "80 to 100": 14, "100 to 120": 15, "120 to 140": 9, "140 to 160": 3, "160 to 180": 1, "over 180": 5}, "percent_of_heat_by_branch": {"1": 34, "2": 16, "3": 12, "4": 6, "5": 7, "6": 5, "7 to 24": 20}, "modes_that_carry_the_most_heat": [{"branch": 1, "at": "q = (1/17, 0, 0)", "equivalent_wavevectors": 4, "frequency_cm-1": 14, "speed_km_per_s": 2.9, "lifetime_ps": 760, "percent_of_heat": 4.9}, {"branch": 1, "at": "q = (1/17, 1/17, 0)", "equivalent_wavevectors": 4, "frequency_cm-1": 19, "speed_km_per_s": 2.8, "lifetime_ps": 670, "percent_of_heat": 3.5}, {"branch": 1, "at": "q = (1/17, 1/17, 1/5)", "equivalent_wavevectors": 8, "frequency_cm-1": 26, "speed_km_per_s": 2.9, "lifetime_ps": 320, "percent_of_heat": 3.3}, {"branch": 2, "at": "q = (0, 0, 1/5)", "equivalent_wavevectors": 2, "frequency_cm-1": 17, "speed_km_per_s": 2.9, "lifetime_ps": 600, "percent_of_heat": 2.4}, {"branch": 1, "at": "q = (0, 0, 1/5)", "equivalent_wavevectors": 2, "frequency_cm-1": 17, "speed_km_per_s": 2.9, "lifetime_ps": 600, "percent_of_heat": 2.4}, {"branch": 2, "at": "q = (1/17, 1/17, 0)", "equivalent_wavevectors": 4, "frequency_cm-1": 20, "speed_km_per_s": 2.8, "lifetime_ps": 400, "percent_of_heat": 2.1}, {"branch": 1, "at": "q = (2/17, 1/17, 0)", "equivalent_wavevectors": 8, "frequency_cm-1": 31, "speed_km_per_s": 2.8, "lifetime_ps": 170, "percent_of_heat": 1.4}, {"branch": 3, "at": "q = (1/17, 0, 0)", "equivalent_wavevectors": 4, "frequency_cm-1": 26, "speed_km_per_s": 5.3, "lifetime_ps": 60, "percent_of_heat": 1.3}], "heat_capacity_weighted_anharmonic_linewidth_percent_of_frequency": 0.84, "cubic_forces_at_classical_thermal_displacements_percent_of_harmonic": 17, "four_phonon_percent_of_heat_carrying_phonons_scattering": 10, "tunnelling_percent_of_conductivity": 1}, "structure": {"cell": {"a": 4.139, "c": 11.698}, "sites": [["Ca", "1a", 0, 0, 0], ["Ca", "1b", 0, 0, 0.5], ["Ca", "2h", 0.5, 0.5, 0.2556], ["Se", "1c", 0.5, 0.5, 0], ["Se", "2g", 0, 0, 0.2518], ["S", "1d", 0.5, 0.5, 0.5]], "relaxed_in": "r²SCAN+rVV10", "starting_structure": "a calculated one from the Open Quantum Materials Database"}, "ground_state": {"method": "r²SCAN+rVV10", "program": "dft", "energy_above_hull_meV_per_atom": 9, "magnetic_order": "none"}, "notes_on_the_results": {"notes": ["The conductivity would be 14% higher without four-phonon scattering, and unchanged in the relaxation-time approximation.", "Our own correction for the longest sound waves, which phono3py's mesh samples poorly, gives 8% of the conductivity.", "By the fitted force constants, the lowest optical mode at Γ is 66 cm⁻¹, moving the atoms mostly perpendicular to c, with 69% of its kinetic energy on Se (69% on Se2) and 31% on Ca (31% on Ca3); and the lowest mode of the waves that double the cell, at Z, is 39 cm⁻¹, moving the atoms mostly perpendicular to c, with 68% of its kinetic energy on Se (35% on Se1 and 33% on Se2) and 32% on Ca (17% on Ca1 and 15% on Ca3). Under 40 cm⁻¹ the fit can be off by tens of cm⁻¹, and can hide a weak instability. A mode can be low because its atoms are heavy, so these shares needn't show which atom is held most loosely.", "A separate calculation of its harmonic spectrum, by frozen waves, found no imaginary mode at its own wavevectors."]}, "run_times": {"this_property": ["Drawing of randomly displaced supercells: 1 s on 4 vCPUs (Intel Xeon).", "r²SCAN+rVV10 single point, 80 runs: from 7 s (32 atoms, 8 k-points) to 18 s (40 atoms, 18 k-points) on 16 vCPUs, summing to 15 min.", "r²SCAN+rVV10 single point, 14 runs (24 atoms, 12 k-points): 15 to 19 s each on 4 vCPUs (AMD EPYC), summing to 4.0 min.", "r²SCAN DFPT permittivity and Born charges with their ground state (8 atoms, 100 k-points, further k-points of its own for the field's response): 15 s on 16 vCPUs (AMD EPYC).", "phono3py and FourPhonon, phonon Boltzmann transport with three-phonon scattering and randomly sampled four-phonon processes, after a fit of force constants to given forces (8 atoms, 1,445 three-phonon q-points): 5.6 min on 16 vCPUs (AMD EPYC).", "Together these used 5.8 vCPU-hours."]}}